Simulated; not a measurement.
{"formula": "Ba2LaAl2As4", "space_group": "C2/m", "property": "relaxed structure and formation energy", "method": {"name": "r²SCAN+rVV10", "program": "dft"}, "notes": ["A learned potential took the relaxation's first steps, and DFT finished it. No distortion of lower symmetry was looked for, except any that an order of spins or orbitals brings, so the crystal may be unstable against one.", "The hull is built from a list of measured and predicted phases of these elements, in the same method. Most of those were relaxed by a learned potential and then loosely by DFT, which in a few left the potential's cell as it was.", "The states at the Fermi level are averaged over about 0.1 eV.", "A label such as As1 counts that element's sites, in the structure's order.", "Our list of phases has no other structure of this formula, so none was compared."], "structure": {"cell": {"a": 15.864, "b": 4.295, "c": 7.75, "beta": 110.21}, "sites": [["Ba", "4i", 0.1285, 0, 0.552], ["La", "2a", 0, 0, 0], ["Al", "4i", 0.324, 0, 0.0145], ["As", "4i", 0.2105, 0, 0.1798], ["As", "4i", 0.4727, 0, 0.2532]], "relaxed_in": "r²SCAN+rVV10", "before_relaxation": {"source": "a calculated one from the Alexandria database", "space_group": "C2/m", "cell": {"a": 15.969, "b": 4.351, "c": 7.795, "beta": 109.73}, "sites": [["Ba", "4i", 0.1295, 0, 0.5556], ["La", "2a", 0, 0, 0], ["Al", "4i", 0.3255, 0, 0.0154], ["As", "4i", 0.2093, 0, 0.178], ["As", "4i", 0.474, 0, 0.2546]]}}, "values": {"formation_energy_eV_per_atom": -1.166, "energy_above_hull_meV_per_atom": 81, "cohesive_energy_eV_per_atom": 4.32, "band_gap_eV": 0.0, "states_at_fermi_level_per_eV_per_atom": 0.42, "unenhanced_sommerfeld_coefficient_mJ_per_K2_per_mol_of_atoms": 0.99, "density_g_per_cm3": 5.14, "volume_Å3_per_atom": 27.53, "magnetic_order": "none", "dimensions_of_bonding": 3, "is_polar": false, "nearest_neighbours_Å": {"Al–As": 2.44, "La–As": 3.04, "Ba–As": 3.34}, "neighbours": {"Ba": "7 As at 3.34 to 3.55 Å", "La": "6 As (4 at 3.04 and 2 at 3.14 Å) [LaAs₆ octahedron, angles 85 to 95°]", "Al": "4 As (1 at 2.44, 1 at 2.54 and 2 at 2.57 Å) [AlAs₄ tetrahedron, angles 104 to 113°]", "As1": "3 Al (1 at 2.54 and 2 at 2.57 Å), 1 La at 3.14 Å and 3 Ba (2 at 3.43 and 1 at 3.55 Å)", "As2": "1 Al at 2.44 Å, 2 La at 3.04 Å and 4 Ba (2 at 3.34 and 2 at 3.48 Å)"}, "shortest_distances_of_other_pairs_Å": {"Al–Al": 3.13, "La–Al": 3.55, "Ba–Al": 3.84, "Ba–Ba": 3.87}, "lowest_mixture_of_other_formulas": [{"formula": "Ba3Al3As5", "space_group": "R-3c", "share_of_atoms": 0.407, "formation_energy_eV_per_atom": -1.09, "structure_is_from": "the Materials Project"}, {"formula": "Ba3Al2As4", "space_group": "Pnma", "share_of_atoms": 0.333, "formation_energy_eV_per_atom": -1.187, "structure_is_from": "the Materials Project"}, {"formula": "LaAs", "space_group": "Fm-3m", "share_of_atoms": 0.222, "formation_energy_eV_per_atom": -1.834, "structure_is_from": "the Materials Project"}, {"formula": "Al", "share_of_atoms": 0.037}], "energy_above_that_mixture_meV_per_atom": 81}, "notes_on_the_results": {"notes": ["Through its 7 As, Ba shares faces with 3 Ba and 1 La, edges with 4 Ba, 1 La and 3 Al, and corners with 6 La and 7 Al. Through its 6 As, La shares faces with 2 Ba, edges with 2 Ba, 2 La and 4 Al, and corners with 12 Ba and 2 Al. Through its 4 As, Al shares edges with 3 Ba, 2 La and 2 Al, and corners with 7 Ba, 1 La and 2 Al (Al–As–Al 113°).", "The formation energy is relative to bcc Ba, double hcp La, fcc Al and grey As.", "No moments survive from a start with parallel spins."], "on_the_method": {"known_error": "On compounds with a large volume per atom in our tests, it missed measured formation enthalpies by 0.06 eV per atom and volumes by 1.7% on average. Its competing phases and elements may have used any of our builds. Put on one zero, their energies agreed within 0.13 meV per atom in nine of ten, but about one magnetic run in fifty ended in another state."}}, "run_times": {"relaxation_and_ground_state": ["The learned potential PET-MAD, first guess at the structure, which DFT may not use (9 atoms): 13 s on 4 vCPUs (Intel Xeon).", "r²SCAN+rVV10 single point, 2 runs (9 atoms): 8 s (128 k-points, light settings) and 16 s (36 k-points, spin-polarised) on 4 vCPUs.", "r²SCAN+rVV10 single point, 2 runs (9 atoms): 9 s (128 k-points, spin-polarised, light settings) and 14 s (432 k-points) on 16 vCPUs.", "r²SCAN+rVV10 relaxation, 2 runs (9 atoms): 13 s (160 k-points, 6 steps) and 27 s (432 k-points, 5 steps) on 16 vCPUs (AMD EPYC).", "r²SCAN+rVV10 single point with band energies (9 atoms, 200 k-points, bands at 282 k-points): 14 s on 16 vCPUs (Intel Xeon).", "Together these used 23 vCPU-minutes."]}}